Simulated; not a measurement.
{"formula": "PbTi2O6", "space_group": "C2/m", "property": "effective masses", "method": {"name": "r²SCAN without spin–orbit coupling or phonons, as the bare bands' conductivity masses, averaged over each edge's carriers at 300 K", "program": "The DFT code and BoltzTraP2 26.3.1", "known_error": "In our tests against HSE06 with spin–orbit coupling, r²SCAN's mean masses were 8% off for the electrons of 12 semiconductors and 13% off for the holes of nine, which were mostly too light."}, "notes": ["A carrier's mass is the harmonic mean over directions.", "The distance to the next band is the least at one k-point, among the states within 0.1 eV of the edge.", "Coordinates of k are in the reciprocal axes of the conventional cell.", "The remaining notes are on the crystal's structure and ground state.", "The gap in r²SCAN is typically 20 to 30% too narrow, by our tests."], "caution": "Some of these results are doubtful; see the notes after them.", "structure": {"cell": {"a": 9.826, "b": 3.658, "c": 6.711, "beta": 115.83}, "sites": [["Pb", "2a", 0, 0, 0], ["Ti", "4i", 0.177, 0, 0.6155], ["O", "4i", 0.0156, 0, 0.6932], ["O", "4i", 0.2899, 0, 0.4145], ["O", "4i", 0.3484, 0, 0.8945]], "relaxed_in": "r²SCAN", "starting_structure": "a calculated one, made by putting other elements into a structure from the Materials Project or the Crystallography Open Database and relaxing it with the learned potential PET-OMat"}, "values": {"electron_mass_mₑ": 0.71, "electron_masses_by_direction_mₑ": {"at 22° from c": 0.42, "along b": 0.95, "at 22° from the normal to the bc plane": 1.3}, "electron_density_of_states_mass_mₑ": 0.77, "effective_density_of_conduction_states_at_300_K_per_cm3": 1.7e+19, "conduction_bottom_at": "zone-boundary point k = (1, 0, 0)", "distance_to_the_next_conduction_band_eV": 2.27, "hole_mass_mₑ": 1.8, "hole_masses_by_direction_mₑ": {"at 7° from c": 0.9, "along b": 3.8, "at 7° from the normal to the bc plane": 3.8}, "hole_density_of_states_mass_mₑ": 6.6, "effective_density_of_valence_states_at_300_K_per_cm3": 4.2e+20, "valence_top_at": "near k = (0, 0.4, 0.5)", "distance_to_the_next_valence_band_eV": 0.07}, "ground_state": {"method": "r²SCAN", "program": "dft", "energy_above_hull_meV_per_atom": 17, "magnetic_order": "none"}, "notes_on_the_results": {"notes": ["HSE06 puts the valence top at zone-boundary point k = (0.5, 0.5, −0.5), so the holes' masses may differ from these."]}, "run_times": {"this_property": ["r²SCAN single point with band energies (9 atoms, 100 k-points, bands at 137 k-points): 10 s on 4 vCPUs (Intel Xeon).", "r²SCAN single point with band energies, 4 runs (9 atoms, 100 k-points): from 3 s (bands at 304 k-points) to 7 s (bands at 320 k-points) on 16 vCPUs (AMD EPYC), summing to 17 s.", "BoltzTraP2, band interpolation and Boltzmann transport (9 atoms, 4 bands, 662 irreducible k-points): 10 s on 4 vCPUs (AMD EPYC).", "Together these used 5.9 vCPU-minutes."]}}